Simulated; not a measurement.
{"formula": "ZrP2Se6", "space_group": "R3", "property": "lattice thermal conductivity", "of": {"temperature_K": 600}, "method": {"name": "the phonons' Boltzmann equation with three-phonon, four-phonon and isotope scattering, and wave-like tunnelling between branches, on forces from r²SCAN+rVV10", "program": "The DFT code, phono3py 4.13 and FourPhonon 1.3, with our own scripts for the force constants", "known_error": "In our test of r²SCAN+rVV10 near 300 K on 14 crystals of layers or chains, and none of molecules, it was typically a factor of 1.4 from the measured value, and mostly too high."}, "notes": ["The crystal is taken as perfectly ordered, and any mixing of its elements on one kind of site, as in a solid solution, would usually lower the conductivity, and greatly if their masses differ widely.", "The conductivity is a mean over directions, for the perfect lattice as it is at 0 K, whether or not that survives to this temperature.", "The force constants were fitted to the forces in 158 randomly displaced supercells, with Born charges found by perturbation theory with r²SCAN.", "Across weak bonds the value is the least sure: in three layered crystals, other random supercells moved it by 11 to 24%, and the ratio of the best direction to the worst by up to 37%.", "The strongest bonds set the cubic forces' share, which says little of a loosely held atom.", "The carriers' medians are weighted by the heat that each mode carries, and that of the free path needn't be the product of the other two. These medians follow whichever modes still carry the heat, so more scattering can raise them.", "The carriers' speed along a direction is only its part that way, and the figures that name no direction are of the mean.", "Branches are counted from the lowest at each wavevector.", "The phonons' mesh has 1,089 wavevectors, and a listed mode's share of the heat is that of all its equivalent wavevectors together. The modes nearest Γ also stand for the longer waves that the mesh misses, so their shares, and those of the lowest frequencies, depend on the mesh.", "Tunnelling between branches is in the conductivity, and is left out of the shares of the heat and of the medians.", "An element's sites are numbered in the order in which the structure lists them.", "Wavevectors q are in the reciprocal axes of the conventional cell.", "The remaining notes are on the crystal's structure and ground state.", "The gap in r²SCAN+rVV10 is typically 20 to 30% too narrow, by our tests."], "structure": {"cell": {"a": 6.484, "c": 20.136}, "sites": [["Zr", "3a", 0, 0, 0], ["P", "3a", 0, 0, 0.2771], ["P", "3a", 0, 0, 0.387], ["Se", "9b", 0.0028, 0.3598, 0.752], ["Se", "9b", 0.0066, 0.6397, 0.5794]], "relaxed_in": "r²SCAN+rVV10", "starting_structure": "a calculated one from the Alexandria database"}, "values": {"conductivity_W_per_m_K": 1.1, "conductivity_by_axis_W_per_m_K": {"a": 1.4, "b": 1.4, "c": 0.43}, "isotopically_pure_conductivity_W_per_m_K": 1.1, "conductivity_in_100_nm_grains_W_per_m_K": 0.85, "conductivity_by_axis_within_one_100_nm_grain_W_per_m_K": {"a": 1.1, "b": 1.1, "c": 0.33}, "frequency_below_which_heat_is_carried_in_100_nm_grains_cm-1": {"50%": 35, "90%": 105}, "percent_of_heat_by_the_lowest_three_branches_in_100_nm_grains": 83, "lattice_thermal_diffusivity_mm2_per_s": 0.71, "isochoric_heat_capacity_MJ_per_m3_K": 1.49, "heat_carriers": {"median_free_path_nm": 17, "median_speed_km_per_s": 1.7, "median_lifetime_ps": 9.4, "percent_of_heat_capacity_that_carries_half_the_heat": 1.1}, "heat_carriers_along_the_best_direction": {"median_speed_km_per_s": 1.4, "median_lifetime_ps": 7.5, "percent_of_heat_capacity_that_carries_half_the_heat": 0.79}, "heat_carriers_along_the_worst_direction": {"median_speed_km_per_s": 1.3, "median_lifetime_ps": 15, "percent_of_heat_capacity_that_carries_half_the_heat": 0.19}, "frequency_below_which_heat_is_carried_cm-1": {"50%": 31, "90%": 82}, "percent_of_heat_by_frequency_cm-1": {"0 to 20": 26, "20 to 40": 43, "40 to 60": 18, "60 to 80": 3, "80 to 100": 2, "100 to 120": 4, "over 120": 5}, "percent_of_heat_by_branch": {"1": 22, "2": 31, "3": 33, "4": 0, "5": 1, "6": 1, "7 to 27": 11}, "modes_that_carry_the_most_heat": [{"branch": 3, "at": "q = (1/11, 0, 0)", "equivalent_wavevectors": 6, "frequency_cm-1": 19, "speed_km_per_s": 3.4, "lifetime_ps": 30, "percent_of_heat": 6.0}, {"branch": 2, "at": "q = (1/11, 0, 0)", "equivalent_wavevectors": 6, "frequency_cm-1": 11, "speed_km_per_s": 2.0, "lifetime_ps": 56, "percent_of_heat": 3.7}, {"branch": 3, "at": "q = (1/11, 0, 1/3)", "equivalent_wavevectors": 6, "frequency_cm-1": 21, "speed_km_per_s": 3.0, "lifetime_ps": 19, "percent_of_heat": 2.6}, {"branch": 3, "at": "q = (0, 1/11, 1/3)", "equivalent_wavevectors": 6, "frequency_cm-1": 21, "speed_km_per_s": 3.0, "lifetime_ps": 18, "percent_of_heat": 2.6}, {"branch": 2, "at": "q = (0, 1/11, 1/3)", "equivalent_wavevectors": 6, "frequency_cm-1": 15, "speed_km_per_s": 1.9, "lifetime_ps": 33, "percent_of_heat": 1.9}, {"branch": 2, "at": "q = (1/11, 0, 1/3)", "equivalent_wavevectors": 6, "frequency_cm-1": 15, "speed_km_per_s": 1.9, "lifetime_ps": 34, "percent_of_heat": 1.9}, {"branch": 1, "at": "q = (0, 1/11, 1/3)", "equivalent_wavevectors": 6, "frequency_cm-1": 13, "speed_km_per_s": 1.8, "lifetime_ps": 33, "percent_of_heat": 1.6}, {"branch": 1, "at": "q = (1/11, 0, 1/3)", "equivalent_wavevectors": 6, "frequency_cm-1": 13, "speed_km_per_s": 1.8, "lifetime_ps": 31, "percent_of_heat": 1.6}], "heat_capacity_weighted_anharmonic_linewidth_percent_of_frequency": 3.5, "that_linewidth_without_four_phonon_scattering_percent": 2.0, "cubic_forces_at_classical_thermal_displacements_percent_of_harmonic": 24, "four_phonon_percent_of_heat_carrying_phonons_scattering": 13, "tunnelling_percent_of_conductivity": 10}, "ground_state": {"method": "r²SCAN+rVV10", "program": "dft", "energy_above_hull_meV_per_atom": 0, "magnetic_order": "none"}, "notes_on_the_results": {"notes": ["The conductivity would be 17% higher without four-phonon scattering, and 2% lower in the relaxation-time approximation.", "Our own correction for the longest sound waves, which phono3py's mesh samples poorly, gives 10% of the conductivity.", "The grains' walls are taken to scatter every phonon. The conductivity in grains includes 0.10 W/(m K) of tunnelling, which was calculated again with the walls' scattering added to the modes' widths. The values by axis within one grain include tunnelling.", "Tunnelling isn't calculated again for the mean values without four-phonon scattering and with one isotope of each element, but is held at 0.10 W/(m K).", "By the fitted force constants, the lowest optical mode at Γ is 62 cm⁻¹, moving the atoms mostly perpendicular to c, with 90% of its kinetic energy on Se (49% on Se2 and 41% on Se1); and the lowest mode of the waves that double the cell, at q = (0, 0, 3/2), is 23 cm⁻¹, moving the atoms mostly perpendicular to c, with 74% of its kinetic energy on Se (38% on Se2 and 36% on Se1), 16% on Zr and 10% on P. Under 40 cm⁻¹ the fit can be off by tens of cm⁻¹, and can hide a weak instability. A mode can be low because its atoms are heavy, so these shares needn't show which atom is held most loosely.", "A separate calculation of its harmonic spectrum, by frozen waves, found no imaginary mode at its own wavevectors."]}, "run_times": {"this_property": ["Drawing of randomly displaced supercells: 2 s on 4 vCPUs (AMD EPYC).", "r²SCAN+rVV10 single point, 156 runs: from 9 s (27 atoms, 12 k-points) to 19 s (45 atoms, 2×2×2 k-mesh) on 16 vCPUs (AMD EPYC), summing to 33 min.", "r²SCAN+rVV10 single point, 6 runs (27 atoms, 9 k-points): 22 to 25 s each on 4 vCPUs (AMD EPYC), summing to 2.4 min.", "r²SCAN DFPT permittivity and Born charges with their ground state (9 atoms, 81 k-points, further k-points of its own for the field's response): 52 s on 4 vCPUs (Intel Xeon Platinum 8259CL).", "phono3py and FourPhonon, phonon Boltzmann transport with three-phonon scattering and randomly sampled four-phonon processes, after a fit of force constants to given forces (9 atoms, 1,089 three-phonon q-points): 2.7 min on 16 vCPUs (Intel Xeon).", "Together these used 9.9 vCPU-hours."]}}